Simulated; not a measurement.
{"formula": "GeTe", "space_group": "R3m", "property": "the elastic constants, and the bulk, shear and Young's moduli", "method": {"name": "small strains, starting from the crystal as relaxed in BEEF-vdW", "program": "VASP 6.6.1", "run_in": "BEEF-vdW", "as_run": ["VASP strained the relaxed crystal, in BEEF-vdW."], "by_quantity": ["bulk modulus: BEEF-vdW, Hill's mean"], "in_general": "The cell is strained slightly along each independent direction, its atoms are relaxed, and the elastic constants are read from the stresses, in the ground state's own method and magnetic order. The moduli are Hill's means for a dense polycrystal at 0 K. They say how a perfect crystal gives at first, and nothing of when it yields or breaks. Our DFT code, VASP or ABINIT gives the forces and stresses, and our own scripts fit the constants to them. Outside our DFT code they also relax the atoms, and they correct VASP's stress for its cutoff."}, "notes": ["VASP strained the relaxed crystal, in BEEF-vdW."], "caution": "Some of these results are doubtful; see the notes after them.", "values": {"bulk_modulus_in_GPa": 25, "shear_modulus_in_GPa": 17, "Young's_modulus_in_GPa": 42}, "structure": {"cell": {"a": 4.252, "c": 11.545}, "sites": [["Ge", "3a", 0, 0, 0], ["Te", "3a", 0, 0, 0.4593]], "relaxed_in": "BEEF-vdW", "starting_structure": "a calculated one from the Materials Project"}, "notes_on_the_results": {"notes": ["Elastic constants in GPa (atoms relaxed under strains of about 1%, x along a and y in the plane of a and b): C₁₁ = 71.8, C₁₂ = 17.6, C₁₃ = 15.6, C₃₃ = 22.8, C₄₄ = 18.3, C₁₄ = −11.7.", "A polycrystal, by Hill's mean: bulk modulus 25.4 GPa, shear modulus 17.1 GPa, Young's modulus 41.9 GPa, Poisson's ratio 0.22. The crystal is so anisotropic that the mean is only a rough guide, since Reuss's and Voigt's bounds put the bulk modulus between 21.4 and 29.3 GPa and the shear modulus between 13.7 and 20.6 GPa."]}, "run_times": {"this_calculation": ["The learned potential PET-OMat, finite-difference Hessian to precondition DFT's relaxation, 5 runs (2 atoms): 8 to 10 s each on 4 vCPUs (Intel Xeon), summing to 44 s.", "VASP, BEEF-vdW relaxation in a fixed cell for the elastic constants, 5 runs (2 atoms, 1,024 k-points): from 34 s (2 steps) to 2.6 min (3 steps) on 16 vCPUs, summing to 7.9 min.", "Together these used 2.2 vCPU-hours."]}}